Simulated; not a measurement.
{"formula": "Zr2Pd2Ag2InAl", "space_group": "P-4m2", "property": "plasma frequency and Fermi velocity", "method": {"name": "r²SCAN", "program": "The DFT code and BoltzTraP2 26.3.1", "known_error": "In our tests on 28 metals, its plasma frequencies missed the measured ones by 13% in the median and were mostly too high, most of all in the magnets Fe and FeSn, at 1.7 and 2.6 times the measured."}, "notes": ["BoltzTraP2 interpolated the bands from 144 irreducible k-points. The sums over the Fermi surface are at 300 K, without spin–orbit coupling. The plasma frequency is Drude's, unscreened. All electrons are taken to have one mean free path λ, which isn't calculated. Correlations that make electrons heavier are left out."], "values": {"plasma_frequency_eV": 3.71, "rms_fermi_velocity_1e5_m_per_s": 5.11, "resistivity_times_mean_free_path_1e-16_ohm_m2": 19.0, "lowest_plasma_frequency_eV": 3.51, "highest_plasma_frequency_eV": 3.81, "resistivity_times_mean_free_path_along_best_axis_1e-16_ohm_m2": 18.1, "resistivity_times_mean_free_path_along_worst_axis_1e-16_ohm_m2": 21.0}, "structure": {"cell": {"a": 4.618, "c": 6.691}, "sites": [["Zr", "1a", 0, 0, 0], ["Zr", "1c", 0.5, 0.5, 0.5], ["Pd", "2g", 0, 0.5, 0.2681], ["Ag", "2g", 0, 0.5, 0.7396], ["In", "1b", 0.5, 0.5, 0], ["Al", "1d", 0, 0, 0.5]], "relaxed_in": "r²SCAN", "starting_structure": "a calculated one from the Open Quantum Materials Database"}, "ground_state": {"method": "r²SCAN", "program": "dft", "energy_above_hull_meV_per_atom": 58, "magnetic_order": "none"}, "notes_on_the_results": {"notes": ["The plasma frequency is 3.81 eV in the ab plane and 3.51 along c, with a root mean square of 3.71. On their own k-mesh, these sums have 0.36 states per eV and atom at the Fermi level.", "The resistivity times λ is 18.1 × 10⁻¹⁶ Ω m² in the ab plane and 21.0 along c, with a harmonic mean of 19.0."]}, "run_times": {"this_property": ["r²SCAN single point with band energies, 2 runs (8 atoms, 294 k-points): 19 s (bands at 60 k-points) and 30 s (bands at 144 k-points) on 4 vCPUs (AMD EPYC).", "r²SCAN single point with band energies (8 atoms, 294 k-points, bands at 320 k-points): 22 s on 16 vCPUs (AMD EPYC).", "BoltzTraP2, band interpolation and Boltzmann transport, 2 runs (8 atoms, 5 bands): 5 s (60 irreducible k-points) and 5 s (144 irreducible k-points) on 4 vCPUs (AMD EPYC).", "Together these used 9.8 vCPU-minutes."]}}